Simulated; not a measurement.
{"formula": "Rb2CdCl4", "space_group": "I4/mmm", "property": "point defect", "of": {"defect": "interstitial H"}, "method": {"name": "DD-RSH-CAM supercell at one k-point, with the atoms held where r²SCAN+rVV10 left them after a search in PBEsol, and corrected for its size", "program": "VASP 6.6.1, with our DFT code for the band gap and the permittivities, and pydefect 0.10.1 for the correction", "known_error": "Hydrogen's levels were 0.13 eV from measured ones on average in eight semiconductors, though in wide gaps it came out deep where a shallow state is also seen."}, "notes": ["Charges from +1 to −1 were calculated, in a supercell of 56 atoms whose images lie 10.3 Å apart. There, at one mean-value k-point, away from Γ, VASP relaxed twelve defect structures with PBEsol, and then, with r²SCAN+rVV10, the best at each charge that the defect held. A relaxation stops, often at its first step in the second functional, once it is predicted to gain under 4 meV more in the first or 8 meV in the second, and that gain is counted. One that runs out of steps may have up to 50 meV left. The size correction (after Kumagai and Oba) uses a static permittivity of 5.1 to 11.2 by axis.", "VASP then ran DD-RSH-CAM on four of the defect's structures and on the perfect cell, with the atoms held. Those are the states that were stable in r²SCAN or might become so, and the hybrid hasn't tested any other charge. The valence-band top is the perfect cell's highest level, moved by r²SCAN's step from its k-point to the true top, and the gap of 7.0 eV is DD-RSH-CAM's by our DFT code. DD-RSH-CAM's share of exact exchange falls from 100% at short range to 37% at long range, which is the inverse of the crystal's electronic permittivity, and is half way between at 0.4 Å.", "The remaining notes are on the crystal's structure and ground state.", "The gap of a halide in r²SCAN+rVV10 is typically 25 to 35% too narrow, by our tests."], "caution": "Some of these results are doubtful; see the notes after them.", "values": {"host_band_gap_eV": 6.98, "stable_charges": [1, -1], "transition_levels": [{"charges": "+1/-1", "above_valence_band_eV": 4.74, "below_conduction_band_eV": 2.24}]}, "structure": {"cell": {"a": 5.17, "c": 16.116}, "sites": [["Rb", "4e", 0, 0, 0.3605], ["Cd", "2a", 0, 0, 0], ["Cl", "4c", 0, 0.5, 0], ["Cl", "4e", 0, 0, 0.1613]], "relaxed_in": "r²SCAN+rVV10", "starting_structure": "a calculated one from the Materials Project"}, "ground_state": {"method": "r²SCAN+rVV10", "program": "our DFT code", "energy_above_hull_meV_per_atom": 16, "magnetic_order": "none"}, "notes_on_the_results": {"notes": ["As the Fermi level rises through the gap, the defect's charge goes from +1 to −1. (+1/−1) lies 4.74 eV above the valence-band top and 2.24 eV below the conduction-band bottom. It takes more than one electron at once (negative U), and there the charge 0 lies 0.80 eV higher.", "Counting from the valence-band top, the study from r²SCAN+rVV10's energies, in HSE06's gap of 4.6 eV, has (+1/−1) at 3.20 eV. That puts (+1/−1) 1.39 eV below HSE06's conduction-band bottom.", "At a charge of +1, it has 1 Cl at 1.37 Å, and 3 Cl atoms have moved 0.6 to 0.8 Å off their sites. At a charge of −1, it has 1 Cd at 1.76 Å, and one Cl atom has moved 2.5 Å away from it.", "At a charge of −1 at least one starting structure didn't settle, or rearranged the whole cell, and is left out.", "Only its likeliest places were calculated, so a lower one may have been missed. At a charge of −1 it has pushed one Cl so far that it may have taken that atom's site, and left that atom as the interstitial. The two may then cost less apart. Only the nearest neighbours are listed, so longer bonds may be left out.", "The remaining notes are on the crystal's structure and ground state.", "Learned potentials relaxed some other structures of this formula and put them higher, and DFT didn't calculate them, so one may still be lower."]}, "run_times": {"this_property": ["Our DFT code, r²SCAN DFPT permittivity and Born charges with their ground state (7 atoms, 75 k-points, further k-points of its own for the field's response): 25 s on 4 vCPUs (AMD EPYC).", "Our DFT code, RPA@r²SCAN dielectric matrix at one q-point with its ground state (7 atoms, 9 k-points, 899 empty bands, 150 eV screening cutoff): 28 s on 16 vCPUs (Intel Xeon).", "Our DFT code, DD-RSH-CAM single point (7 atoms, 32 k-points): 12 s on 16 vCPUs (AMD EPYC).", "Our DFT code, DD-RSH-CAM's screened stand-in single point with band energies (7 atoms, 32 k-points, bands at 2 k-points): 20 s on 16 vCPUs (AMD EPYC).", "Our DFT code, r²SCAN single point, 2 runs (7 atoms): 6 s (75 k-points) and 11 s (200 k-points) on 4 vCPUs (AMD EPYC).", "Our DFT code, r²SCAN single point with band energies, 2 runs (7 atoms, 75 k-points): 8 s (bands at 14 k-points) and 11 s (bands at 50 k-points) on 4 vCPUs (AMD EPYC).", "Our DFT code, HSE06 single point with band energies (7 atoms, 32 k-points, bands at 2 k-points): 21 s on 16 vCPUs (AMD EPYC).", "Our DFT code, r²SCAN single point with band energies (7 atoms, 147 k-points, bands at 4 k-points): 11 s on 4 vCPUs (AMD EPYC).", "Our DFT code, r²SCAN DFPT Γ-point phonons, permittivity and Born charges with their ground state (7 atoms, 75 k-points, further k-points of its own for the field's response): 26 s on 16 vCPUs (AMD EPYC).", "pydefect, finite-size charge corrections, 18 runs: 2 to 4 s each on 4 vCPUs, summing to 43 s.", "Its runs, timed or not, include those on the perfect crystal, and the semilocal search for the defect's structures."]}}